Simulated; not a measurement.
{"formula": "Ti5NiGa4", "space_group": "P4/mmm", "property": "magnetic moments under pressure", "method": {"name": "r²SCAN, from cells of slightly less and more volume with the shape and atoms relaxed, at 0 K", "program": "dft", "known_error": "In our tests of r²SCAN on three strongly magnetic metals, the net moment's fall with pressure was within 12% of the measured one in two of them, but three times too small in YFe₂, and in 29 crystals whose d ln m/d ln V was 1 or more, another meta-GGA found no magnetic order in half, and typically differed by a factor of two in the rest."}, "caution": "The crystal's structure or ground state is in some doubt; see the notes after the results.", "values": {"log_moment_slope_with_log_volume": 3.39, "hydrostatic_bulk_modulus_GPa": 130}, "structure": {"cell": {"a": 2.785, "c": 19.37}, "sites": [["Ti", "1a", 0, 0, 0], ["Ti", "2g", 0, 0, 0.2047], ["Ti", "2g", 0, 0, 0.411], ["Ni", "1d", 0.5, 0.5, 0.5], ["Ga", "2h", 0.5, 0.5, 0.1024], ["Ga", "2h", 0.5, 0.5, 0.3072]], "relaxed_in": "r²SCAN", "starting_structure": "a calculated one from the Alexandria database"}, "ground_state": {"method": "r²SCAN", "program": "dft", "energy_above_hull_meV_per_atom": 49, "magnetic_order": "ferromagnetic", "kind_of_order_is_decided_in_this_method": false}, "notes_on_the_results": {"notes": ["With 2% less and more volume (steps of 0.02 in ln V), and the shape and atoms relaxed, in the same magnetic order, the pressure changes by +2.71 and −2.49 GPa, which is a bulk modulus of 130 GPa. Each 1% of volume changes a by 0.33% and c by 0.34%.", "The integral of the spin density's size, which is 0.18 μB per atom, changes by −6.90% when squeezed and by +6.64% when stretched, so d ln m/d ln V is 3.39. The net moment changes by −0.100 and +0.094 μB per formula unit.", "The remaining notes are on the crystal's structure and ground state.", "The magnetic order is undecided, since the lowest states are too close to rank with confidence. DFT often gives a metal weak moments that the real one lacks, so this one's may not be real."]}, "run_times": {"this_property": ["r²SCAN relaxation in a fixed cell, 5 runs (10 atoms, 676 k-points, spin-polarised): from 18 s (1 step) to 32 s (3 steps) on 16 vCPUs (AMD EPYC), summing to 2.1 min."]}}